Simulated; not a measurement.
{"series": "Responses to fields and strains: ZrO2 with n Ce on cation sites, in a cell of 32 formula units, as a (001) film at 0% strain", "what_changes": "the number n", "about": "These values are gathered from the members' own records, and the series may have further members that aren't given here. A pair of members is compared in the methods that have both. The methods disagree on it if two put it in opposite orders, each by more than any stated margin, and it's otherwise too close to tell if one is within that margin. Signs are counted likewise. A percentage is null where the mean size is within the margin. Agreement between methods doesn't show that they're right.", "quantities": [{"quantity": "the polar phase's static permittivity normal to the film", "methods_and_checks": ["DFT, for one domain at 0 K, from structures that the learned potential PET-MAD proposed. Each functional has its own relaxations. Against measurements, the static permittivity of stress-free cells in r²SCAN+rVV10 had errors of −31 to +145% (8 values) in HfO2 and its alloys and −11 to +27% (6 values) in ZrO2 and its alloys."], "members": [{"member": "n = 0 (Zr32O64)", "r²SCAN+rVV10": 26.7, "r²SCAN": 27.6, "PBEsol": 27.4, "LDA": 25.5}, {"member": "n = 2 (Zr30Ce2O64)", "r²SCAN+rVV10": 28.8, "r²SCAN": 29.7, "PBEsol": 29.7, "LDA": 27.8}, {"member": "n = 4 (Zr28Ce4O64)", "r²SCAN+rVV10": 31.6, "r²SCAN": 32.5, "PBEsol": 32.8, "LDA": 31.3}], "agreement": {"margin": 0.3, "all methods": {"on_each_member's_sign": {"agree": 3, "disagree": 0}, "on_each_pair's_order": {"agree": 3, "disagree": 0}}, "r²SCAN against r²SCAN+rVV10": {"on_each_member's_sign": {"agree": 3, "disagree": 0}, "on_each_pair's_order": {"agree": 3, "disagree": 0}, "mean_difference": 0.9, "mean_absolute_difference_as_percent_of_the_mean_size": 3.1, "mean_absolute_difference_in_changes_between_members_as_percent_of_their_mean_size": 0.0}, "PBEsol against r²SCAN+rVV10": {"on_each_member's_sign": {"agree": 3, "disagree": 0}, "on_each_pair's_order": {"agree": 3, "disagree": 0}, "mean_difference": 0.933, "mean_absolute_difference_as_percent_of_the_mean_size": 3.2, "mean_absolute_difference_in_changes_between_members_as_percent_of_their_mean_size": 10.2}, "LDA against r²SCAN+rVV10": {"on_each_member's_sign": {"agree": 3, "disagree": 0}, "on_each_pair's_order": {"agree": 3, "disagree": 0}, "mean_difference": -0.833, "mean_absolute_difference_as_percent_of_the_mean_size": 2.9, "mean_absolute_difference_in_changes_between_members_as_percent_of_their_mean_size": 18.4}}}, {"quantity": "the polar phase's e33, in C/m²", "methods_and_checks": ["DFT, for one domain at 0 K, from structures that the learned potential PET-MAD proposed. Each functional has its own relaxations. Signs are for an axis along the polarisation, as counted from the fluorite structure. This quantity wasn't checked against measurements in HfO2 or ZrO2."], "members": [{"member": "n = 0 (Zr32O64)", "r²SCAN+rVV10": -1.66, "r²SCAN": -1.49, "PBEsol": -1.57, "LDA": -1.78}, {"member": "n = 2 (Zr30Ce2O64)", "r²SCAN+rVV10": -1.77, "r²SCAN": -1.56, "PBEsol": -1.65, "LDA": -1.89}, {"member": "n = 4 (Zr28Ce4O64)", "r²SCAN+rVV10": -1.82, "r²SCAN": -1.58, "PBEsol": -1.65, "LDA": -1.87}], "agreement": {"margin": 0.015, "all methods": {"on_each_member's_sign": {"agree": 3, "disagree": 0}, "on_each_pair's_order": {"agree": 2, "disagree": 1}}, "r²SCAN against r²SCAN+rVV10": {"on_each_member's_sign": {"agree": 3, "disagree": 0}, "on_each_pair's_order": {"agree": 3, "disagree": 0}, "mean_difference": 0.207, "mean_absolute_difference_as_percent_of_the_mean_size": 11.8, "mean_absolute_difference_in_changes_between_members_as_percent_of_their_mean_size": 43.8}, "PBEsol against r²SCAN+rVV10": {"on_each_member's_sign": {"agree": 3, "disagree": 0}, "on_each_pair's_order": {"agree": 2, "disagree": 0, "too_close_to_tell": 1}, "mean_difference": 0.127, "mean_absolute_difference_as_percent_of_the_mean_size": 7.2, "mean_absolute_difference_in_changes_between_members_as_percent_of_their_mean_size": 50.0}, "LDA against r²SCAN+rVV10": {"on_each_member's_sign": {"agree": 3, "disagree": 0}, "on_each_pair's_order": {"agree": 2, "disagree": 1}, "mean_difference": -0.0967, "mean_absolute_difference_as_percent_of_the_mean_size": 5.5, "mean_absolute_difference_in_changes_between_members_as_percent_of_their_mean_size": 43.8}}}, {"quantity": "the polar phase's d33 with its plane clamped, in pm/V", "methods_and_checks": ["DFT, for one domain at 0 K, from structures that the learned potential PET-MAD proposed. Each functional has its own relaxations. Signs are for an axis along the polarisation, as counted from the fluorite structure. This quantity wasn't checked against measurements in HfO2 or ZrO2."], "members": [{"member": "n = 0 (Zr32O64)", "r²SCAN+rVV10": -4.42, "r²SCAN": -3.91, "PBEsol": -4.3, "LDA": -4.77}, {"member": "n = 2 (Zr30Ce2O64)", "r²SCAN+rVV10": -4.84, "r²SCAN": -4.2, "PBEsol": -4.64, "LDA": -5.16}, {"member": "n = 4 (Zr28Ce4O64)", "r²SCAN+rVV10": -5.0, "r²SCAN": -4.27, "PBEsol": -4.63, "LDA": -5.02}], "agreement": {"margin": 0.05, "all methods": {"on_each_member's_sign": {"agree": 3, "disagree": 0}, "on_each_pair's_order": {"agree": 2, "disagree": 1}}, "r²SCAN against r²SCAN+rVV10": {"on_each_member's_sign": {"agree": 3, "disagree": 0}, "on_each_pair's_order": {"agree": 3, "disagree": 0}, "mean_difference": 0.627, "mean_absolute_difference_as_percent_of_the_mean_size": 13.2, "mean_absolute_difference_in_changes_between_members_as_percent_of_their_mean_size": 37.9}, "PBEsol against r²SCAN+rVV10": {"on_each_member's_sign": {"agree": 3, "disagree": 0}, "on_each_pair's_order": {"agree": 2, "disagree": 0, "too_close_to_tell": 1}, "mean_difference": 0.23, "mean_absolute_difference_as_percent_of_the_mean_size": 4.8, "mean_absolute_difference_in_changes_between_members_as_percent_of_their_mean_size": 43.1}, "LDA against r²SCAN+rVV10": {"on_each_member's_sign": {"agree": 3, "disagree": 0}, "on_each_pair's_order": {"agree": 2, "disagree": 1}, "mean_difference": -0.23, "mean_absolute_difference_as_percent_of_the_mean_size": 4.8, "mean_absolute_difference_in_changes_between_members_as_percent_of_their_mean_size": 56.9}}}, {"quantity": "the tetragonal phase's static permittivity normal to the film, with its fourfold axis in the film's plane", "methods_and_checks": ["DFT, for one domain at 0 K, from structures that the learned potential PET-MAD proposed. Each functional has its own relaxations. Against measurements, the static permittivity of stress-free cells in r²SCAN+rVV10 had errors of −31 to +145% (8 values) in HfO2 and its alloys and −11 to +27% (6 values) in ZrO2 and its alloys."], "members": [{"member": "n = 0 (Zr32O64)", "r²SCAN+rVV10": 69.7, "r²SCAN": 81.7, "PBEsol": 76.4, "LDA": 58.3}, {"member": "n = 2 (Zr30Ce2O64)", "r²SCAN+rVV10": 67.3, "r²SCAN": 79.9, "PBEsol": 73.0, "LDA": 55.1}, {"member": "n = 4 (Zr28Ce4O64)", "r²SCAN+rVV10": 65.3, "r²SCAN": 78.1, "PBEsol": 70.0, "LDA": 52.6}], "agreement": {"margin": 0.6, "all methods": {"on_each_member's_sign": {"agree": 3, "disagree": 0}, "on_each_pair's_order": {"agree": 3, "disagree": 0}}, "r²SCAN against r²SCAN+rVV10": {"on_each_member's_sign": {"agree": 3, "disagree": 0}, "on_each_pair's_order": {"agree": 3, "disagree": 0}, "mean_difference": 12.5, "mean_absolute_difference_as_percent_of_the_mean_size": 18.5, "mean_absolute_difference_in_changes_between_members_as_percent_of_their_mean_size": 18.2}, "PBEsol against r²SCAN+rVV10": {"on_each_member's_sign": {"agree": 3, "disagree": 0}, "on_each_pair's_order": {"agree": 3, "disagree": 0}, "mean_difference": 5.7, "mean_absolute_difference_as_percent_of_the_mean_size": 8.5, "mean_absolute_difference_in_changes_between_members_as_percent_of_their_mean_size": 45.5}, "LDA against r²SCAN+rVV10": {"on_each_member's_sign": {"agree": 3, "disagree": 0}, "on_each_pair's_order": {"agree": 3, "disagree": 0}, "mean_difference": -12.1, "mean_absolute_difference_as_percent_of_the_mean_size": 17.9, "mean_absolute_difference_in_changes_between_members_as_percent_of_their_mean_size": 29.5}}}, {"quantity": "the monoclinic phase's static permittivity normal to the film, with its long axis (when stress-free) along the film's normal and its twofold axis in the film's plane", "methods_and_checks": ["DFT, for one domain at 0 K, from structures that the learned potential PET-MAD proposed. Each functional has its own relaxations. Against measurements, the static permittivity of stress-free cells in r²SCAN+rVV10 had errors of −31 to +145% (8 values) in HfO2 and its alloys and −11 to +27% (6 values) in ZrO2 and its alloys."], "members": [{"member": "n = 0 (Zr32O64)", "r²SCAN+rVV10": 16.4, "r²SCAN": 16.8, "PBEsol": 17.0, "LDA": 16.0}, {"member": "n = 2 (Zr30Ce2O64)", "r²SCAN+rVV10": 17.4, "r²SCAN": 17.7, "PBEsol": 18.0, "LDA": 16.9}, {"member": "n = 4 (Zr28Ce4O64)", "r²SCAN+rVV10": 18.4, "r²SCAN": 18.7, "PBEsol": 18.9, "LDA": 17.8}], "agreement": {"margin": 0.2, "all methods": {"on_each_member's_sign": {"agree": 3, "disagree": 0}, "on_each_pair's_order": {"agree": 3, "disagree": 0}}, "r²SCAN against r²SCAN+rVV10": {"on_each_member's_sign": {"agree": 3, "disagree": 0}, "on_each_pair's_order": {"agree": 3, "disagree": 0}, "mean_difference": 0.333, "mean_absolute_difference_as_percent_of_the_mean_size": 1.9, "mean_absolute_difference_in_changes_between_members_as_percent_of_their_mean_size": 5.0}, "PBEsol against r²SCAN+rVV10": {"on_each_member's_sign": {"agree": 3, "disagree": 0}, "on_each_pair's_order": {"agree": 3, "disagree": 0}, "mean_difference": 0.567, "mean_absolute_difference_as_percent_of_the_mean_size": 3.3, "mean_absolute_difference_in_changes_between_members_as_percent_of_their_mean_size": 5.0}, "LDA against r²SCAN+rVV10": {"on_each_member's_sign": {"agree": 3, "disagree": 0}, "on_each_pair's_order": {"agree": 3, "disagree": 0}, "mean_difference": -0.5, "mean_absolute_difference_as_percent_of_the_mean_size": 2.9, "mean_absolute_difference_in_changes_between_members_as_percent_of_their_mean_size": 10.0}}}]}